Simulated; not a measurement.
{"formula": "KMgNpCl6", "space_group": "P-31c", "property": "orbital make-up of the electronic states", "method": {"name": "r²SCAN+U (U = 1 eV on Np), with Löwdin's projections of the states", "program": "dft", "known_error": "We haven't tested it with a U on an f shell, and without a U another choice of orbitals often changes a share by 10 to 60% of itself, and typically moves a centre by 0.1 eV, or by 0.3 for an early metal's d and 0.7 for a metal's p."}, "notes": ["The DFT code projects the states on free atoms' orbitals, made orthogonal by Löwdin's method, and our own script averages over energy, so counts and shares are approximate.", "A shell's centre is the mean energy of the middle 80% of its filled states, over all its element's atoms, and its marks are the means around their 10% and 90% points. Its count includes its share of the bonds, so a formally empty shell has one too.", "Energies are from the valence-band top, and states are counted down to −12 eV, or −17 for K 3p, Np 6d and Cl 3p. A shell may have gaps between its marks, so its centre is a mean and needn't be a level. Weight in a distant band can pull a mark far out, and the centre too.", "The U lowers the filled states of the shell that it acts on and raises the empty ones, so these figures depend on its size.", "In reality the 5f states of Np are much changed by spin–orbit coupling and by correlation, which are left out, so their figures are only a rough guide.", "The shares of the highest filled and the lowest empty state are means over any states that are degenerate with them. Those within 0.3 eV can differ, since a flatter band nearby can outweigh that state.", "The rest of the states lies in shells that aren't named, such as most elements' outer s, or in no orbital, as between the atoms. Most metals' empty p shells aren't projected on, so their neighbours' counts and shares take in part of that weight.", "The d shell of Np is wide enough to take in part of the neighbours' states, so its weight in the filled states can be too high.", "The remaining notes are on the crystal's structure and ground state.", "The ground state's moments on neptunium are the spins alone, without the orbital moments that spin–orbit coupling brings. The real moments on neptunium, and their order, may be quite different, or they may vanish.", "With spin–orbit coupling a gap in r²SCAN+U is usually too narrow, so it needn't be nearer the real one than the gap without.", "r²SCAN+U can choose the wrong magnetic order, or give one to a crystal that really has none."], "caution": "The crystal's structure or ground state is in some doubt; see the notes after the results.", "structure": {"cell": {"a": 6.927, "c": 13.251}, "sites": [["K", "2b", 0, 0, 0], ["Mg", "2c", "1/3", "2/3", 0.25], ["Np", "2d", "2/3", "1/3", 0.25], ["Cl", "12i", 0.027, 0.3794, 0.1406]], "relaxed_in": "r²SCAN+U (U = 1 eV on Np)", "starting_structure": "a calculated one from the Alexandria database"}, "values": {"filled_shells": {"K 3p": {"electrons_per_atom": 6.0, "centre_eV": -13.0, "lower_mark_eV": -13.0, "upper_mark_eV": -13.0}, "Np 6d": {"electrons_per_atom": 1.6, "centre_eV": null, "lower_mark_eV": null, "upper_mark_eV": -2.7}, "Np 5f": {"electrons_per_atom": 4.2, "centre_eV": -0.19, "lower_mark_eV": -1.8, "upper_mark_eV": 0.0}, "Cl 3p": {"electrons_per_atom": 5.6, "centre_eV": -3.07, "lower_mark_eV": -4.2, "upper_mark_eV": -2.3}}, "shares_within_0.3_eV_of_the_valence_band_top_percent": {"Np 5f": 92, "Cl 3p": 7, "the rest": 1}, "shares_within_0.3_eV_of_the_conduction_band_bottom_percent": {"Np 5f": 96, "Cl 3p": 3, "the rest": 1}, "shares_of_the_highest_filled_state_percent": {"Np 5f": 85, "Cl 3p": 15, "the rest": 1}, "shares_of_the_lowest_empty_state_percent": {"Np 5f": 97, "Cl 3p": 1, "the rest": 1}, "other_spins_edge_below_the_valence_band_top_eV": 2.18, "other_spins_edge_above_the_conduction_band_bottom_eV": 0.85, "top_and_bottom_have_opposite_spins": false}, "ground_state": {"method": "r²SCAN+U", "program": "dft", "energy_above_hull_meV_per_atom": 45, "magnetic_order": "ferromagnetic", "kind_of_order_is_decided_in_this_method": false}, "notes_on_the_results": {"notes": ["Part of Np 6d lies far down, among the s bands, which pull its lower mark down to −15.3 eV, and can pull its centre too, which comes out at −5.74 eV, so neither is given as a value.", "The highest energy at which K 3p holds most of the states is −12.97 eV, and the next band begins 8.05 eV above that.", "The remaining notes are on the crystal's structure and ground state.", "The magnetic order is undecided, since the lowest states are too close to rank with confidence.", "The electrons with a U may settle in several states, and this is the lowest that a search found in this cell."]}, "run_times": {"this_property": ["r²SCAN+U single point with density of states (18 atoms, 75 k-points, 500-point k-mesh for the density of states, spin-polarised): 2.1 min on 16 vCPUs (Intel Xeon)."]}}